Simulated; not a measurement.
{"molecule": "Ta(NtBu)(OH)2", "what": "The cross section and rate for the ionisation of (tert-butylimido)dihydroxotantalum by electrons, with its polarisability, in the gas", "formula": "C4H11NO2Ta", "ligands": {"NtBu": "tert-butylimido", "OH": "hydroxo"}, "about": "Each species is calculated as one molecule in vacuum, in its lowest form found. Molecules are chosen to fill series, and some have never been made.", "series": ["The ions of M(NtBu)(OH)2, in the gas", "The ions of Ta(NtBu)X2, in the gas", "The ions of Ta(NtBu)(OH)ₙ, in the gas"], "method": {"structure": "The lowest form found of the neutral, a doublet, from starts that the learned potential OrbMol-v2 proposed. It was relaxed in ωB97X-D3(BJ), in PySCF.", "cross_section": "The binary-encounter-Bethe (BEB) model of Kim and Rudd (Phys. Rev. A 50, 3954), a formula with no fitted constant, on the binding and kinetic energies of Hartree–Fock orbitals from PySCF 2.15.1. Those are in def2-TZVP. The level with the largest share (99%) of the orbital that ωB97X-D3(BJ)'s ion lacks is moved to ωB97M-V's vertical ionisation energy, as is any that lies above that, and the others keep Hartree–Fock's energies, which are often too deep. The rates depend strongly on those levels, so they're rougher than the peak. It's the total over all the ions that a collision gives, but leaves out excitation followed by autoionisation. Orbitals of like energies are listed together. Atoms beyond Ne have that basis uncontracted, and SBKJC core potentials, after Huo and Kim (Chem. Phys. Lett. 319, 576). Ionisation from those cores is left out.", "on_G₀W₀'s_levels": "The same sum, on ωB97X-D3(BJ)'s orbitals in that basis, with their binding energies from PySCF's G₀W₀ (density-fitted, by analytic continuation), and with no level moved. Each estimates a band of the photoelectron spectrum, without spin–orbit coupling, though beyond about 20 eV a real band often breaks up into satellites. Levels that DFT puts deeper than 40 eV only keep DFT's energies, and are marked so. A level's make-up is Löwdin's, in the free atoms' orbitals. Each spin has levels of its own, which only roughly stand for the ion's multiplets.", "dipole_and_polarisability": "ωB97M-V without its VV10 term, in PySCF, with all electrons in x2c-TZVPPall and diffuse functions. The polarisability is the electronic part alone, from the dipole in small static fields."}, "checks_against_measurements": ["On 1 measured peak cross section of a transition metal's compound, BEB on Hartree–Fock's levels is off by 0.30 Å² (2.0%), but that is too few to judge. BEB on G₀W₀'s levels is off by 9.7%.", "The rates, and the cross sections away from the peak, aren't checked.", "On 23 measured first photoelectron bands of transition metals' compounds (mostly closed shells), G₀W₀ is off by a mean of 0.25 eV (2.6%) and at most 0.7 eV, which passes the limit of 5% that was set beforehand. Their deeper levels aren't checked.", "On 16 measured polarisabilities (of hydrides, halides, three metallocenes and OsO4), ωB97M-V is off by a mean of 0.31 Å³ (3.6%), which passes the limit of 6% that was set beforehand, as do its trends. It had no case like this one, so this counts as unchecked."], "vertical_ionisation_energy_eV": {"ωB97M-V": 7.43, "PBE0-D3(BJ)": 7.44, "r²SCAN-D4": 7.47, "B2GP-PLYP-D3(BJ)": 7.33}, "Hartree–Fock_orbitals_[binding_eV,kinetic_eV,electrons]": [[8.8, 29.4, 1, "moved to the ionisation energy"], [9.5, 36.9, 1], [9.6, 40.6, 1], [10.0, 42.4, 1], [10.3, 41.7, 1], [12.8, 33.4, 4], [13.3, 41.6, 2], [13.6, 61.0, 2], [13.7, 28.7, 2], [13.8, 55.3, 2], [14.1, 54.8, 2], [14.6, 26.9, 4], [14.8, 54.1, 2], [16.2, 26.8, 4], [16.5, 33.1, 2], [18.7, 52.2, 4], [19.7, 42.4, 2], [25.1, 34.7, 4], [25.9, 47.4, 1], [26.5, 47.3, 1], [31.0, 42.1, 2], [35.3, 74.4, 4], [48.3, 47.8, 1], [50.0, 45.9, 4], [50.7, 45.4, 1], [88.5, 35.9, 2], [305.3, 435.9, 8], [422.1, 602.0, 2], [559.3, 794.4, 4]], "BEB_cross_section_Å²": {"8 eV": 0.0794, "10 eV": 0.427, "12 eV": 1.15, "15 eV": 2.82, "20 eV": 7.16, "30 eV": 13.6, "50 eV": 19.1, "70 eV": 20.5, "100 eV": 20.2, "200 eV": 16.4, "500 eV": 9.77, "1000 eV": 5.96}, "its_peak": {"eV": 78, "Å²": 20.6}, "BEB_rate_coefficient_for_Maxwellian_electrons_m³_per_s": {"kT = 2 eV": {"value": 6.8e-16, "with_the_methods'_highest_and_lowest_ionisation_energies": [6.7e-16, 7.1e-16]}, "kT = 3 eV": {"value": 4.5e-15, "with_the_methods'_highest_and_lowest_ionisation_energies": [4.5e-15, 4.6e-15]}, "kT = 5 eV": {"value": 2.7e-14, "with_the_methods'_highest_and_lowest_ionisation_energies": [2.7e-14, 2.7e-14]}, "kT = 10 eV": {"value": 1.4e-13, "with_the_methods'_highest_and_lowest_ionisation_energies": [1.4e-13, 1.4e-13]}}, "on_G₀W₀'s_levels": {"G₀W₀_levels_[binding_eV,kinetic_eV,electrons,make-up]": [[7.4, 28.5, 1, "63% Ta 5d, 34% Ta 6s"], [9.0, 42.8, 3, "59% N 2p"], [9.2, 41.0, 1, "52% N 2p, 24% Ta 5d"], [11.8, 62.1, 2, "96% O 2p"], [12.0, 35.6, 4, "60% C 2p, 25% H 1s"], [12.1, 45.4, 1, "33% C 2p, 27% N 2p"], [12.1, 48.9, 2, "45% O 2p, 21% C 2p"], [12.1, 53.5, 1, "77% O 2p"], [12.4, 55.2, 2, "84% O 2p"], [12.9, 29.1, 2, "57% C 2p, 42% H 1s"], [13.1, 52.7, 2, "71% O 2p"], [13.7, 27.4, 4, "58% C 2p, 34% H 1s"], [15.0, 27.5, 4, "66% C 2p, 24% H 1s"], [15.2, 34.8, 2, "45% C 2p"], [17.0, 52.9, 4, "61% O 2p"], [17.6, 43.9, 2, "21% C 2p"], [22.1, 35.5, 4, "48% C 2s, 32% H 1s"], [22.5, 48.0, 2, "33% N 2s, 23% C 2s"], [26.3, 42.3, 2, "48% C 2s, 21% N 2s"], [30.2, 75.1, 4, "75% O 2s"], [44.8, 46.3, 4, "97% Ta 5p", "DFT's"], [45.3, 45.8, 2, "94% Ta 5p", "DFT's"], [79.3, 36.4, 2, "97% Ta 5s", "DFT's"], [279.4, 435.5, 8, "99% C 1s", "DFT's"], [391.0, 601.3, 2, "100% N 1s", "DFT's"], [522.9, 793.9, 4, "100% O 1s", "DFT's"]], "BEB_cross_section_Å²": {"8 eV": 0.0804, "10 eV": 0.643, "12 eV": 1.49, "15 eV": 4.15, "20 eV": 9.38, "30 eV": 16.6, "50 eV": 22.4, "70 eV": 23.7, "100 eV": 23.1, "200 eV": 18.5, "500 eV": 11.0, "1000 eV": 6.66}, "its_peak": {"eV": 74, "Å²": 23.7}, "BEB_rate_coefficient_for_Maxwellian_electrons_m³_per_s": {"kT = 2 eV": 9.4e-16, "kT = 3 eV": 6.2e-15, "kT = 5 eV": 3.6e-14, "kT = 10 eV": 1.7e-13}, "agreement": "Its first level, at 7.43 eV, is within 1% of ωB97M-V's vertical ionisation energy. Its peak is 15% above that on Hartree–Fock's levels, and its rate at kT = 3 eV is 36% above theirs."}, "in_ωB97M-V": {"dipole_moment_D": 0.38, "mean_polarisability_Å³": 16.9}, "atoms_in_ωB97X-D3(BJ)_Å": "Ta 0.000 0.000 0.000; C 3.229 -0.211 -2.308; C 2.290 0.972 -2.027; C 3.073 2.124 -1.380; C 1.636 1.447 -3.333; N 1.252 0.538 -1.125; H 3.679 -0.573 -1.371; H 4.039 0.084 -2.995; H 2.669 -1.042 -2.765; H 3.877 2.480 -2.045; H 2.400 2.967 -1.163; H 3.526 1.791 -0.433; H 0.944 2.280 -3.132; H 1.063 0.628 -3.794; H 2.398 1.790 -4.051; O -0.882 -1.664 -0.371; H -0.863 -2.369 -1.020; O -0.278 1.038 1.591; H 0.073 1.819 2.022", "run_times": ["ωB97X-D3(BJ) relaxations of a neutral species, with its vibrations, and its single points in four functionals and with spin–orbit coupling, and its ions at that structure, its Hartree–Fock orbitals and its dipole in small fields, in PySCF (19 atoms): 1,904 s on 8 vCPUs (AMD EPYC).", "ωB97X-D3(BJ) single points of a neutral and its cation, with the neutral's Hartree–Fock orbitals and G0W0 levels, in PySCF (19 atoms): 234 s on 8 vCPUs (AMD EPYC)."]}